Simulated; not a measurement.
{"formula": "MgSe2", "space_group": "R-3m", "property": "Bader charges", "method": {"name": "r²SCAN, with Bader's analysis of the density", "program": "our DFT code", "known_error": "In our tests on over 100 crystals, our DFT code's and VASP's mean charges of an element differed by 0.01 e in the median, and by about 0.3 e at most, in perchlorates, where our DFT code's match a calculation with all the electrons."}, "notes": ["A Bader charge is not an oxidation state: in a salt it's usually smaller, and in an alloy it also counts how the atoms share the space.", "Our own script averages the atoms' charges, and gives any maximum of the density on a bond between two like atoms of a non-metal or metalloid to those atoms."], "caution": "The crystal's structure or ground state is in some doubt; see the notes after the results.", "values": {"mean_charges_e": {"Mg": 1.67, "Se": -0.83}, "mean_basin_volumes_Å3": {"Mg": 6.3, "Se": 34.1}}, "structure": {"cell": {"a": 4.176, "c": 14.786}, "sites": [["Mg", "3a", 0, 0, 0], ["Se", "6c", 0, 0, 0.4196]], "relaxed_in": "r²SCAN", "starting_structure": "a guess, made by putting other elements into another crystal's structure, and relaxing or resizing it with learned potentials"}, "ground_state": {"method": "r²SCAN", "program": "our DFT code", "energy_above_hull_meV_per_atom": 117, "magnetic_order": "none"}, "notes_on_the_results": {"notes": ["The remaining notes are on the crystal's structure and ground state.", "The crystal lies 117 meV per atom above another structure of this formula, one from the Materials Project in space group Pa-3.", "In r²SCAN, a gap as narrow as this crystal's is often half the real one, or less."]}, "run_times": {"this_property": ["Our DFT code, r²SCAN single point with Bader charges (3 atoms, 675 k-points): 8 s on 4 vCPUs (Intel Xeon)."]}}